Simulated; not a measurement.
{"formula": "TiO2", "space_group": "Pnma", "property": "Bader charges", "method": {"name": "r²SCAN, with Bader's analysis of the density", "program": "our DFT code", "known_error": "In our tests on over 100 crystals, our DFT code's and VASP's mean charges of an element differed by 0.01 e in the median, and by about 0.3 e at most, in perchlorates, where our DFT code's match a calculation with all the electrons."}, "notes": ["Sites are numbered by element in the order of the structure's list, and are given only where an element's atoms differ by 0.05 e or more.", "A Bader charge is not an oxidation state: in a salt it's usually smaller, and in an alloy it also counts how the atoms share the space.", "Our own script averages the atoms' charges, and gives any maximum of the density on a bond between two like atoms of a non-metal or metalloid to those atoms.", "The remaining notes are on the crystal's structure and ground state.", "A crystal with this formula and space group has been made, but this one began from another, predicted structure, and needn't have the same arrangement of atoms.", "In a wide-gap oxide of Ti, V, Nb, Ta, Mo or W, the gap in r²SCAN is typically 0 to 15% below the measured edge of absorption, by our tests."], "caution": "The crystal's structure or ground state is in some doubt; see the notes after the results.", "values": {"mean_charges_e": {"Ti": 2.33, "O": -1.16}, "charges_of_unlike_sites_e": {"O1": -1.11, "O2": -1.22}, "mean_basin_volumes_Å3": {"Ti": 7.8, "O": 17.5}}, "structure": {"cell": {"a": 5.843, "b": 3.721, "c": 9.038}, "sites": [["Ti", "4c", 0.008, 0.25, 0.1356], ["O", "4c", 0.2775, 0.25, 0.2247], ["O", "4c", 0.5355, 0.25, 0.5831]], "relaxed_in": "r²SCAN", "starting_structure": "a calculated one from the Materials Project"}, "ground_state": {"method": "r²SCAN", "program": "our DFT code", "energy_above_hull_meV_per_atom": 67, "magnetic_order": "none"}, "notes_on_the_results": {"notes": ["The basins leave out 13% of the cell, where the density is under 0.001 electrons per bohr³.", "The remaining notes are on the crystal's structure and ground state.", "The crystal's relaxation moved far from the starting structure.", "The crystal lies 67 meV per atom above another structure of this formula, a measured one (COD 7206075) in space group I4_1/amd."]}, "run_times": {"this_property": ["Our DFT code, r²SCAN single point with Bader charges (12 atoms, 210 k-points): 23 s on 4 vCPUs (Intel Xeon)."]}}